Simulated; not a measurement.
{"formula": "PbTcO4Br", "space_group": "C2/m", "property": "Bader charges", "method": {"name": "r²SCAN+rVV10, with Bader's analysis of the density", "program": "our DFT code", "known_error": "In our tests on over 100 crystals, our DFT code's and VASP's mean charges of an element differed by 0.01 e in the median, and by about 0.3 e at most, in perchlorates, where our DFT code's match a calculation with all the electrons."}, "notes": ["Sites are numbered by element in the order of the structure's list, and are given only where an element's atoms differ by 0.05 e or more.", "A Bader charge is not an oxidation state: in a salt it's usually smaller, and in an alloy it also counts how the atoms share the space.", "Our own script averages the atoms' charges, and gives any maximum of the density on a bond between two like atoms of a non-metal or metalloid to those atoms.", "The values leave out spin–orbit coupling.", "The remaining notes are on the crystal's structure and ground state.", "The gap in r²SCAN+rVV10 is typically 20 to 30% too narrow, by our tests."], "values": {"mean_charges_e": {"Pb": 1.45, "Tc": 2.61, "O": -0.87, "Br": -0.57}, "charges_of_unlike_sites_e": {"O1": -0.85, "O2": -0.81, "O3": -0.92}, "mean_basin_volumes_Å3": {"Pb": 22.2, "Tc": 11.3, "O": 17.8, "Br": 37.7}}, "structure": {"cell": {"a": 10.79, "b": 7.715, "c": 7.261, "beta": 104.55}, "sites": [["Pb", "4i", 0.2057, 0, 0.1272], ["Tc", "4i", 0.3657, 0, 0.7338], ["O", "4i", 0.28, 0, 0.5018], ["O", "4i", 0.4755, 0, 0.2562], ["O", "8j", 0.1714, 0.3216, 0.1461], ["Br", "4i", 0.0273, 0, 0.7515]], "relaxed_in": "r²SCAN+rVV10", "starting_structure": "a calculated one from the Alexandria database"}, "ground_state": {"method": "r²SCAN+rVV10", "program": "our DFT code", "energy_above_hull_meV_per_atom": 30, "magnetic_order": "none"}, "notes_on_the_results": {"notes": ["The basins leave out 3% of the cell, where the density is under 0.001 electrons per bohr³."]}, "run_times": {"this_property": ["Our DFT code, r²SCAN+rVV10 single point with Bader charges (14 atoms, 144 k-points): 16 s on 16 vCPUs (Intel Xeon)."]}}